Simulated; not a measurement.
{"formula": "LaCl2F", "space_group": "C2/c", "property": "relaxed structure and formation energy", "method": {"name": "r²SCAN", "program": "dft", "known_error": "On oxides and halides in our tests, it missed measured formation enthalpies by 0.07 eV per atom and volumes by 1% on average. Its competing phases and elements may have used any of our builds. Put on one zero, their energies agreed within 0.13 meV per atom in nine of ten, but about one magnetic run in fifty ended in another state."}, "notes": ["A learned potential took the relaxation's first steps, and DFT finished it. No distortion of lower symmetry was looked for, except any that an order of spins or orbitals brings, so the crystal may be unstable against one.", "The hull is built from a list of measured and predicted phases of these elements, in the same method. Most of those were relaxed by a learned potential and then loosely by DFT, which in a few left the potential's cell as it was.", "The formation energy is relative to double hcp La, Cl₂ molecules and F₂ molecules.", "Our list of phases has no other structure of this formula, so none was compared.", "The gap of a halide in r²SCAN is typically 25 to 35% too narrow, by our tests."], "values": {"formation_energy_eV_per_atom": -3.346, "energy_above_hull_meV_per_atom": 20, "cohesive_energy_eV_per_atom": 5.2, "band_gap_eV": 4.86, "gap_is_direct": false, "least_direct_gap_eV": 4.89, "density_g_per_cm3": 3.94, "volume_Å3_per_atom": 24.09, "magnetic_order": "none", "dimensions_of_bonding": 3, "is_polar": false, "nearest_neighbours_Å": {"La–F": 2.3, "La–Cl": 2.95}, "neighbours": {"La": "2 F at 2.30 Å (103° apart) and 6 Cl (2 at 2.95, 2 at 2.96 and 2 at 2.99 Å)", "Cl": "3 La (1 at 2.95, 1 at 2.96 and 1 at 2.99 Å)", "F": "2 La at 2.30 Å (180° apart)"}, "lowest_mixture_of_other_formulas": [{"formula": "LaCl3", "space_group": "P6_3/m", "share_of_atoms": 0.667, "formation_energy_eV_per_atom": -2.794, "structure_is_from": "the Materials Project"}, {"formula": "LaF3", "space_group": "P-3c1", "share_of_atoms": 0.333, "formation_energy_eV_per_atom": -4.508, "structure_is_from": "the Materials Project"}], "energy_above_that_mixture_meV_per_atom": 20}, "structure": {"cell": {"a": 9.294, "b": 6.12, "c": 7.2, "beta": 109.76}, "sites": [["La", "4e", 0, 0.2336, 0.25], ["Cl", "8f", 0.1903, 0.4713, 0.6072], ["F", "4a", 0, 0, 0]], "relaxed_in": "r²SCAN", "before_relaxation": {"source": "a calculated one, made by putting other elements into a structure from the Materials Project or the Crystallography Open Database and relaxing it with the learned potential PET-OMat", "space_group": "C2/c", "cell": {"a": 9.368, "b": 6.125, "c": 7.221, "beta": 109.89}, "sites": [["La", "4e", 0, 0.2342, 0.25], ["Cl", "8f", 0.189, 0.4698, 0.6069], ["F", "4a", 0, 0, 0]]}}, "notes_on_the_results": {"notes": ["Through its 6 Cl and 2 F, La shares edges with 4 La, and corners with 6 La.", "The relaxed crystal is itself among the listed phases, one built by analogy with a form of TbCl₂F.", "No moments survive from a start with parallel spins.", "The band gap is indirect, from a point near k = (0.4, 0, −0.07) to Γ. At their nearest, the two edges' k-points lie 0.28 Å⁻¹ apart. The least direct gap lies at a point near k = (0.21, 0.03, −0.01). Here k is in the reciprocal axes of the conventional cell."]}, "run_times": {"relaxation_and_ground_state": ["r²SCAN single point, 2 runs (8 atoms): 9 s (48 k-points, spin-polarised) and 10 s (192 k-points) on 4 vCPUs (AMD EPYC).", "r²SCAN relaxation (8 atoms, 48 k-points, 7 steps): 14 s on 4 vCPUs (AMD EPYC).", "r²SCAN single point with band energies, 3 runs (8 atoms, 48 k-points): from 9 s (bands at 33 k-points) to 15 s (bands at 104 k-points) on 4 vCPUs (AMD EPYC), summing to 33 s.", "Together these used 4.4 vCPU-minutes."]}}